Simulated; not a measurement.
{"formula": "LaY2Mg3Rh2Pt", "space_group": "Amm2", "property": "plasma frequency and Fermi velocity", "method": {"name": "r²SCAN", "program": "The DFT code and BoltzTraP2 26.3.1", "known_error": "In our tests on 28 metals, its plasma frequencies missed the measured ones by 13% in the median and were mostly too high, most of all in the magnets Fe and FeSn, at 1.7 and 2.6 times the measured."}, "notes": ["BoltzTraP2 interpolated the bands from 1264 irreducible k-points. The sums over the Fermi surface are at 300 K, without spin–orbit coupling. The plasma frequency is Drude's, unscreened. All electrons are taken to have one mean free path λ, which isn't calculated. Correlations that make electrons heavier are left out."], "structure": {"cell": {"a": 4.057, "b": 12.666, "c": 7.511}, "sites": [["La", "2a", 0, 0, 0], ["Y", "4d", 0, 0.207, 0.3745], ["Mg", "2b", 0.5, 0, 0.3425], ["Mg", "4e", 0.5, 0.1244, 0.6958], ["Rh", "4e", 0.5, 0.1668, 0.0763], ["Pt", "2a", 0, 0, 0.5717]], "relaxed_in": "r²SCAN", "starting_structure": "a calculated one from the Open Quantum Materials Database"}, "values": {"plasma_frequency_eV": 2.83, "rms_fermi_velocity_1e5_m_per_s": 3.36, "resistivity_times_mean_free_path_1e-16_ohm_m2": 23.0, "lowest_plasma_frequency_eV": 2.46, "highest_plasma_frequency_eV": 3.43, "resistivity_times_mean_free_path_along_best_axis_1e-16_ohm_m2": 15.5, "resistivity_times_mean_free_path_along_worst_axis_1e-16_ohm_m2": 31.8}, "ground_state": {"method": "r²SCAN", "program": "dft", "energy_above_hull_meV_per_atom": 8, "magnetic_order": "none"}, "notes_on_the_results": {"notes": ["The plasma frequency is 3.43 eV along a, 2.50 along c and 2.46 along b, with a root mean square of 2.83. On their own k-mesh, these sums have 0.58 states per eV and atom at the Fermi level.", "The resistivity times λ is 15.5 × 10⁻¹⁶ Ω m² along a, 28.9 along c and 31.8 along b, with a harmonic mean of 23.0."]}, "run_times": {"this_property": ["r²SCAN single point with band energies (9 atoms, 224 k-points, bands at 81 k-points): 30 s on 4 vCPUs (AMD EPYC).", "r²SCAN single point with band energies, 6 runs (9 atoms, 224 k-points): from 14 s (bands at 189 k-points) to 44 s (bands at 1,264 k-points) on 16 vCPUs (AMD EPYC), summing to 2.5 min.", "BoltzTraP2, band interpolation and Boltzmann transport, 4 runs (9 atoms, 5 bands): from 4 s (81 irreducible k-points) to 9 s (1,264 irreducible k-points) on 4 vCPUs (Intel Xeon), summing to 21 s.", "Together these used 44 vCPU-minutes."]}}